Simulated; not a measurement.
{"formula": "Nb3B2", "space_group": "P4/mbm", "property": "lattice thermal conductivity", "of": {"temperature_K": 600}, "method": {"name": "the phonons' Boltzmann equation with three-phonon, four-phonon and isotope scattering but none by electrons, and wave-like tunnelling between branches, on forces from r²SCAN", "program": "The DFT code, phono3py 4.13 and FourPhonon 1.3, with our own scripts for the force constants", "known_error": "In our test on six metals, against the lattice's part in published calculations that have the electrons' scattering, three came within 15% and three were about 2 to 4 times too high, and four carbides and nitrides that we checked for their high values were 4 to 9 times too high."}, "notes": ["The conductivity is a mean over directions, for the perfect lattice as it is at 0 K, whether or not that survives to this temperature.", "The force constants were fitted to the forces in 82 randomly displaced supercells, without the long-range forces of Born charges, which need a gap.", "In r²SCAN the crystal has no gap, or one of under 0.1 eV. Heat that electrons carry, which is most of a good metal's, is left out, and so is their scattering of phonons. In our test, InAs, InSb and black phosphorus, whose calculated gaps are under 0.1 eV, came within 13% of their measured conductivities. Cu, TiC and θ-TaN came within 15% of the lattice's part in published calculations that have that scattering, but W was 4 times as high. Al was about 2 to 3.5 times as high as published even without it.", "The strongest bonds set the cubic forces' share, which says little of a loosely held atom.", "The carriers' medians are weighted by the heat that each mode carries, and that of the free path needn't be the product of the other two. These medians follow whichever modes still carry the heat, so more scattering can raise them.", "Branches are counted from the lowest at each wavevector.", "The phonons' mesh has 1,215 wavevectors, and a listed mode's share of the heat is that of all its equivalent wavevectors together. The modes nearest Γ also stand for the longer waves that the mesh misses, so their shares, and those of the lowest frequencies, depend on the mesh.", "The grains' walls are taken to scatter every phonon.", "The heat capacity and the diffusivity too are the vibrations' alone.", "The supercells' electrons are smeared by 0.2 eV, which weakens any anomaly that comes from the Fermi surface.", "Wavevectors q are in the reciprocal axes of the conventional cell."], "caution": "Some of these results are doubtful; see the notes after them.", "values": {"conductivity_W_per_m_K": 62, "conductivity_by_axis_W_per_m_K": {"a": 58, "b": 58, "c": 68}, "isotopically_pure_conductivity_W_per_m_K": 62, "conductivity_in_100_nm_grains_W_per_m_K": 30, "lattice_thermal_diffusivity_mm2_per_s": 20, "isochoric_heat_capacity_MJ_per_m3_K": 3.05, "heat_carriers": {"median_free_path_nm": 110, "median_speed_km_per_s": 3.4, "median_lifetime_ps": 33, "percent_of_heat_capacity_that_carries_half_the_heat": 5.2}, "frequency_below_which_heat_is_carried_cm-1": {"50%": 168, "90%": 210}, "percent_of_heat_by_frequency_cm-1": {"0 to 75": 7, "75 to 100": 4, "100 to 125": 10, "125 to 150": 14, "150 to 175": 24, "175 to 200": 27, "200 to 225": 10, "over 225": 4}, "percent_of_heat_by_branch": {"1": 17, "2": 16, "3": 25, "4": 10, "5": 11, "6": 4, "7 to 30": 18}, "modes_that_carry_the_most_heat": [{"branch": 3, "at": "q = (2/9, 1/9, 1/5)", "equivalent_wavevectors": 16, "frequency_cm-1": 169, "speed_km_per_s": 5.6, "lifetime_ps": 45, "percent_of_heat": 1.2}, {"branch": 5, "at": "q = (1/3, 2/9, 2/15)", "equivalent_wavevectors": 16, "frequency_cm-1": 176, "speed_km_per_s": 5.0, "lifetime_ps": 42, "percent_of_heat": 1.0}, {"branch": 5, "at": "q = (4/9, 1/9, 1/15)", "equivalent_wavevectors": 16, "frequency_cm-1": 176, "speed_km_per_s": 4.8, "lifetime_ps": 47, "percent_of_heat": 1.0}, {"branch": 3, "at": "q = (2/9, 1/9, 1/15)", "equivalent_wavevectors": 16, "frequency_cm-1": 112, "speed_km_per_s": 6.9, "lifetime_ps": 20, "percent_of_heat": 0.9}, {"branch": 3, "at": "q = (2/9, 1/9, 0)", "equivalent_wavevectors": 8, "frequency_cm-1": 100, "speed_km_per_s": 7.0, "lifetime_ps": 37, "percent_of_heat": 0.8}, {"branch": 3, "at": "q = (1/3, 1/9, 0)", "equivalent_wavevectors": 8, "frequency_cm-1": 138, "speed_km_per_s": 5.8, "lifetime_ps": 57, "percent_of_heat": 0.8}, {"branch": 3, "at": "q = (1/9, 1/9, 0)", "equivalent_wavevectors": 4, "frequency_cm-1": 63, "speed_km_per_s": 7.3, "lifetime_ps": 57, "percent_of_heat": 0.8}, {"branch": 3, "at": "q = (2/9, 1/9, 2/15)", "equivalent_wavevectors": 16, "frequency_cm-1": 138, "speed_km_per_s": 6.4, "lifetime_ps": 21, "percent_of_heat": 0.8}], "heat_capacity_weighted_anharmonic_linewidth_percent_of_frequency": 0.63, "cubic_forces_at_classical_thermal_displacements_percent_of_harmonic": 13, "four_phonon_percent_of_heat_carrying_phonons_scattering": 15, "tunnelling_percent_of_conductivity": 0}, "structure": {"cell": {"a": 6.206, "c": 3.296}, "sites": [["Nb", "2a", 0, 0, 0], ["Nb", "4h", 0.1784, 0.6784, 0.5], ["B", "4g", 0.3946, 0.8946, 0]], "relaxed_in": "r²SCAN", "starting_structure": "a calculated one from the Materials Project"}, "ground_state": {"method": "r²SCAN", "program": "dft", "energy_above_hull_meV_per_atom": 0, "magnetic_order": "none"}, "notes_on_the_results": {"notes": ["Its phonons live so long that scattering by electrons, which is left out, may well dominate. So the conductivity may be several times too high, and fall too fast with temperature.", "The conductivity would be 22% higher without four-phonon scattering, and 7% lower in the relaxation-time approximation.", "Our own correction for the longest sound waves, which phono3py's mesh samples poorly, gives 2% of the conductivity.", "A separate calculation of its harmonic spectrum, by frozen waves, found no imaginary mode at its own wavevectors."]}, "run_times": {"this_property": ["Drawing of randomly displaced supercells: 1 s on 4 vCPUs (AMD EPYC).", "r²SCAN single point, 86 runs: from 8 s (30 atoms, 48 k-points) to 77 s (50 atoms, 4×4×4 k-mesh) on 16 vCPUs, summing to 37 min.", "phono3py and FourPhonon, phonon Boltzmann transport with three-phonon scattering and randomly sampled four-phonon processes, after a fit of force constants to given forces (10 atoms, 1,215 three-phonon q-points): 3.6 min on 16 vCPUs (Intel Xeon).", "Together these used 11 vCPU-hours."]}}